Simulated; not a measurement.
{"step": "H2* + F* → HF* + H*", "face": "Ti₅Si₃(0001)", "about": "Part of a network of reactions for the thermal atomic layer deposition of Ti5Si3 on itself. The slab was cut from the crystal at rev-vdW-DF2's lattice (a = 7.444, c = 5.105 Å), and is 7.7 Å thick, with its lowest 53% of atoms held and Si and Ti outermost. In rev-vdW-DF2 it had the lowest surface energy of 13 endings of 3 low-index faces that aren't polar, each in its smallest cell, at chemical potentials midway between those of the film's equilibria with its two neighbouring solids. It's a magnet in rev-vdW-DF2, with up to 0.3 μB on an atom, and the learned potentials that proposed its structures take no spin. In rev-vdW-DF2's tests of this slab with Cl, CO and an adatom, a finer k-mesh than the energies' moved an energy of adsorption by up to 0.005 eV (0.2%), and more held layers by 0.08 eV (3.8%), where the percentages are of those energies' mean size. The moments lie in the slab's held underside, and the calculated crystal has none. They vary by a few μB a cell with the method and the k-mesh, at little cost in energy. r²SCAN+rVV10 would make the clean slab a stronger magnet, and 10 meV an atom lower than without spin, but that state isn't used.", "method": "Plane-wave PAW DFT in our DFT code. rev-vdW-DF2 made the structures and vibrations, from starts that learned potentials proposed, and r²SCAN+rVV10, optB88-vdW and RPBE are single points on those structures. optB88-vdW is close kin to rev-vdW-DF2, so their agreement shows little, and RPBE has no dispersion, so it binds large fragments too weakly. A star marks what is adsorbed. Each fragment is alone in its cell on a clean face, where a film that grows is crowded and rough. Energies are electronic, with no zero-point energy unless they say so. The slab is Ti54Si36, with its lowest 48 atoms held, in a cell of 1.44 nm² by 22.5 Å, with a dipole correction. Its k-mesh is 2×2 shifted for structures and 3×3 shifted for energies, which are extrapolated from a Gaussian smearing of 0.2 eV. Each energy had a search for lower electronic states. rev-vdW-DF2's also tested for a magnet, and the other methods have spin only where it found one. Wavenumbers are with the slab held still, so by the reduced mass the stretch of a bond to one of its atoms is too low, by up to about half where that atom is much the lighter. Reactants and products are each at their lowest found, and apart, from runs that aren't among those timed here. For a metal complex that any cycle doses, a whole silane, H2, O2, O3 and N2O, that is only among the forms in which it lands from the gas. Atoms count as bonded within 1.22 times the sum of their covalent radii plus 0.1 Å, and hollows of different stacking aren't told apart.", "search": "The learned potential PET-MAD began 18 scans and 40 guesses with the bonds half made, and refined the lowest, which it also tried at 24 other places. Another learned potential climbed from 32 copies of the lowest tops. DFT tried 2 of the lowest paths, and a lower one may exist. Moves between sites and conformers are taken to be faster than the step. One calculator jumped between all these structures, which is the likely cause of any warning on its trajectory's energy.", "known_errors": ["Against 15 barriers of small molecules on Ru, Rh, Ir and NiAl, derived from measurements (three are those of functionals that match molecular beams, one of them RPBE), the mean absolute error was 0.41 eV (46% of the mean size) in rev-vdW-DF2, 0.50 (55%) in r²SCAN+rVV10, 0.35 (39%) in optB88-vdW and 0.16 (18%) in RPBE. On average rev-vdW-DF2 put the 7 from the gas 0.56 eV (77%) too low, the 5 splittings on the surface 0.29 eV (31%) too low and the 3 recombinations 0.28 eV (22%) too high. In rev-vdW-DF2, 29 differences between them of over 0.2 eV (0.87 on average) were 58% off, and 86% had the right sign. So rev-vdW-DF2 missed our pass mark (0.2 eV and 25%, with differences under 50% off and 85% right in sign). RPBE met it. Trends between faces are barely tested. No measured case had a halogen, a precursor or a large ligand, or was on Mo or a silicide.", "A random 162 steps were searched again on PET-MAD alone, about three times as hard and from another seed. In rev-vdW-DF2 its top was over 0.1 eV lower (about 14% of a typical barrier) in 24, and that much higher in 11. Only 10 of the lower ones were converged saddles that lead to the products, and those were at most 0.5 eV lower.", "As a test of the program alone, VASP made r²SCAN+rVV10 single points on the same structures for 1099 steps of smaller fragments without spin. Its barriers differed from our DFT code's by a mean 0.004 eV (0.6% of their mean size), and by at most 0.03."], "outcome": "The top is a saddle that was converged on DFT's forces, with a negative curvature along its mode. DFT relaxations from its two sides gave the structures before and after it. Those could stop at 0.05 eV/Å, so either may be a shelf and no true minimum.", "reaction_energy_eV": {"rev-vdW-DF2": 1.1, "r²SCAN+rVV10": 1.11, "optB88-vdW": 1.16, "RPBE": 0.87, "range": "0.29 eV, 27% of their mean size (0.06 eV without RPBE)", "signs": "agree"}, "in_rev-vdW-DF2": {"apart": {"H2*": "H to 1 Ti (×2)", "F*": "F to 3 Ti", "HF*": "F to 1 Ti", "H*": "H to 3 Ti"}, "along_the_path": {"before": {"eV_against_the_top_on_the_structures_mesh": -1.54, "parting_H1–H2_Å": 0.75, "forming_H1–F3_Å": 2.69, "bonded": "F to 1 Ti"}, "top": {"eV_against_the_top_on_the_structures_mesh": 0.0, "parting_H1–H2_Å": 1.28, "forming_H1–F3_Å": 1.03, "bonded": "H to 1 Si; F to 1 Ti"}, "after": {"eV_against_the_top_on_the_structures_mesh": -1.63, "parting_H1–H2_Å": 4.31, "forming_H1–F3_Å": 0.97, "bonded": "H to 3 Ti; F to 1 Ti"}}, "at_the_top": {"bonds_to_the_slab_Å": {"H2–Si(s)": [1.63], "F3–Ti(s)": [2.14]}, "own_bonds_Å": {"H1–F3": 1.03}, "bader_charge_e": -0.71, "bader_charges_e": {"H1": 0.6, "H2": -0.58, "F3": -0.73}, "work_function_eV": {"clean": 4.54, "with_it": 4.51}, "d_band_centre_of_the_bonded_atoms_when_clean_eV": 0.95, "moment_of_the_cell_μB": {"clean": 2.07, "with_it": 1.81}, "largest_move_of_a_slab_atom_Å": 0.16, "wavenumbers_cm-1": "132i 109 189 368 536 837 907 1363 2184", "structure_Å": "H1 0.00 0.00 2.06; H2 -1.09 0.63 1.79; F3 0.89 -0.51 2.05; Si(s) -1.05 0.61 0.16; Ti(s) 1.27 -0.73 -0.04"}}, "doubts": ["Some of these results are doubtful; see the notes after them."], "notes_on_the_results": {"doubts": ["H2* has no spin in r²SCAN+rVV10, which would make the slab a stronger magnet. Its energy includes rev-vdW-DF2's change with spin less the clean slab's, of -0.01 eV.", "H2* had the program's warning on its electronic state: unconfirmed state.", "F* has no spin in r²SCAN+rVV10, which would make the slab a stronger magnet. Its energy includes rev-vdW-DF2's change with spin less the clean slab's, of -0.04 eV.", "F* had the program's warning on its electronic state: changed order, unconfirmed state.", "HF* has no spin in r²SCAN+rVV10, which would make the slab a stronger magnet. Its energy includes rev-vdW-DF2's change with spin less the clean slab's, of -0.01 eV.", "HF* had the program's warning on its electronic state: unconfirmed state.", "H* has no spin in r²SCAN+rVV10, which would make the slab a stronger magnet. Its energy includes rev-vdW-DF2's change with spin less the clean slab's, of -0.03 eV.", "H* had the program's warning on its electronic state: changed order, unconfirmed state.", "The top has no spin in r²SCAN+rVV10, which would make the slab a stronger magnet. Its energy includes rev-vdW-DF2's change with spin less the clean slab's, of -0.04 eV.", "The top had the program's warning on its electronic state: unconfirmed state."]}, "run_times": ["a search for a fragment's poses with the learned potential PET-MAD (92 atoms): 382 s on 16 vCPUs (Intel Xeon).", "a search for a step's saddles with the learned potential PET-MAD (93 atoms): 1,566 s on 16 vCPUs (Intel Xeon).", "rev-vdW-DF2 search for a saddle and its ends in our DFT code, with the learned potential PET-MAD choosing the steps (93 atoms): 4,330 s on 16 vCPUs (Intel Xeon).", "rev-vdW-DF2 relaxation of a slab in our DFT code (90 atoms): 360 s on 16 vCPUs (AMD EPYC).", "rev-vdW-DF2 single point on a slab in our DFT code, with a search for lower electronic states, 5 runs (90 to 93 atoms): 77 to 2,415 s each on 16 vCPUs (AMD EPYC, Intel Xeon).", "r²SCAN+rVV10 single point on a slab in our DFT code, with a search for lower electronic states, 2 runs (90 to 93 atoms): 187 to 251 s each on 16 vCPUs (AMD EPYC, Intel Xeon).", "optB88-vdW single point on a slab in our DFT code, with a search for lower electronic states, 2 runs (90 to 93 atoms): 1,603 to 1,845 s each on 16 vCPUs (Intel Xeon).", "RPBE single point on a slab in our DFT code, with a search for lower electronic states, 2 runs (90 to 93 atoms): 799 to 1,160 s each on 16 vCPUs (AMD EPYC, Intel Xeon).", "searches for saddles and their ends with a learned potential, and not DFT (93 atoms): 8 s on one shared H100.", "rev-vdW-DF2 force constants of an adsorbate by finite differences in our DFT code (93 atoms): 844 s on 16 vCPUs (Intel Xeon)."]}